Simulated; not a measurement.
{"formula": "Ce3OsI3", "space_group": "P2_1/m", "property": "effective masses", "method": {"name": "r²SCAN+rVV10 without spin–orbit coupling or phonons, as the bare bands' conductivity masses, averaged over each edge's carriers at 300 K", "program": "The DFT code and BoltzTraP2 26.3.1", "known_error": "We have no test on magnets or on bands as narrow as its holes', whose masses depend strongly on the functional, and whose real carriers often hop as small polarons."}, "notes": ["A carrier's mass is the harmonic mean over directions.", "The distance to the next band is the least at one k-point, among the states within 0.1 eV of the edge.", "The masses are averaged over magnetic domains.", "The moments are held in their order, which a real crystal may have lost at 300 K. Another order, even of nearly the same energy, can halve or double a heavy mass.", "The remaining notes are on the crystal's structure and ground state.", "r²SCAN leaves the 4f electron of trivalent Ce at the Fermi level, which can make an insulator a metal. A partly filled 4f shell has several states in r²SCAN, and a calculation can end in one that is up to 0.1 eV per atom above the lowest.", "The ground state's band edges weren't searched for again with spin–orbit coupling, so its gap with that may be too wide. The ground state's two gaps alone don't show whether spin–orbit coupling has inverted the bands.", "Beside the open 4f shell of trivalent Ce, Eu or Yb, the gap in r²SCAN+rVV10 usually opens at the 4f levels, and was 4 to 8 times too narrow in our tests on five oxides.", "r²SCAN+rVV10 can choose the wrong magnetic order, or give one to a crystal that really has none."], "caution": "Some of these results are doubtful; see the notes after them.", "structure": {"cell": {"a": 9.199, "b": 4.311, "c": 12.33, "beta": 93.32}, "sites": [["Ce", "2e", 0.0959, 0.25, 0.394], ["Ce", "2e", 0.118, 0.25, 0.8355], ["Ce", "2e", 0.6845, 0.25, 0.3782], ["Os", "2e", 0.1128, 0.25, 0.6244], ["I", "2e", 0.1413, 0.25, 0.1189], ["I", "2e", 0.6081, 0.25, 0.6382], ["I", "2e", 0.6233, 0.25, 0.117]], "relaxed_in": "r²SCAN+rVV10", "starting_structure": "a guess, made by putting other elements into another crystal's structure, and relaxing or resizing it with learned potentials"}, "values": {"electron_mass_mₑ": 1.4, "electron_masses_by_direction_mₑ": {"along b": 0.54, "at 13° from the normal to the bc plane": 7.8, "at 13° from c": 8.9}, "electron_density_of_states_mass_mₑ": 4.0, "effective_density_of_conduction_states_at_300_K_per_cm3": 2e+20, "distance_to_the_next_conduction_band_of_its_spin_eV": 0.0, "hole_mass_mₑ": 11, "hole_masses_by_direction_mₑ": {"along b": 6.3, "along c": 14, "normal to the bc plane": 32}, "hole_density_of_states_mass_mₑ": 8.2, "effective_density_of_valence_states_at_300_K_per_cm3": 5.9e+20, "distance_to_the_next_valence_band_of_its_spin_eV": 0.0}, "ground_state": {"method": "r²SCAN+rVV10", "program": "dft", "energy_above_hull_meV_per_atom": 0, "magnetic_order": "antiferromagnetic"}, "notes_on_the_results": {"notes": ["Spin–orbit coupling, which is left out, takes much of r²SCAN+rVV10's gap, so the real masses may be far from these, and even several times lighter.", "The conduction band may be cerium's 4f, which r²SCAN misplaces.", "The magnetic cell is twice as large as the crystal's primitive cell. That folds the bands, so the next band can be the same one, brought from another wavevector.", "The remaining notes are on the crystal's structure and ground state.", "Learned potentials relaxed some other structures of this formula and put them higher, and DFT didn't calculate them, so one may still be lower.", "In its magnetic order, a distortion strains the crystal by up to 0.5% and shifts atoms by up to 0.04 Å, which is averaged out in the structure that is given."]}, "run_times": {"this_property": ["r²SCAN+rVV10 single point with band energies, 9 runs (28 atoms, 96 k-points, spin-polarised): from 5.5 min (bands at 2 k-points) to 18 min (bands at 160 k-points) on 16 vCPUs, summing to 89 min.", "BoltzTraP2, band interpolation and Boltzmann transport (28 atoms, 44 bands, 774 irreducible k-points): 32 s on 4 vCPUs (Intel Xeon).", "Together these used 24 vCPU-hours."]}}